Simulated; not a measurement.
{"formula": "Tl3ZrSb3S8", "space_group": "R-3m", "property": "lattice thermal conductivity", "of": {"temperature_K": 300}, "method": {"name": "harmonic phonons by finite displacements in r²SCAN+rVV10", "program": "Our DFT code for the forces and phonopy 4.13 for the interpolation, with our own scripts for the force constants and sums", "known_error": "In our tests of r²SCAN, 11 of 136 crystals with a measured structure had an imaginary mode, and in 7 crystals whose lowest mode was at 20i to 73i cm⁻¹, VASP's lay within 9 cm⁻¹ of it."}, "notes": ["The vibrations are calculated without spin–orbit coupling, which can shift them with such heavy atoms.", "The remaining notes are on the crystal's structure and ground state.", "Without spin–orbit coupling, a narrow gap in r²SCAN+rVV10 of a compound of Sb, Te, Hg or Tl can be too wide as well as too narrow.", "With spin–orbit coupling a gap in r²SCAN+rVV10 is usually too narrow, so it needn't be nearer the real one than the gap without."], "caution": "Some of these results are doubtful; see the notes after them.", "structure": {"cell": {"a": 7.844, "c": 22.214}, "sites": [["Tl", "9d", 0.5, 0, 0.5], ["Zr", "3a", 0, 0, 0], ["Sb", "9e", 0.5, 0, 0], ["S", "6c", 0, 0, 0.2639], ["S", "18h", 0.1589, 0.8411, 0.0653]], "relaxed_in": "r²SCAN+rVV10", "starting_structure": "a calculated one from the Alexandria database"}, "values": {"conductivity_W_per_m_K": null}, "ground_state": {"method": "r²SCAN+rVV10", "program": "our DFT code", "energy_above_hull_meV_per_atom": 27, "magnetic_order": "none"}, "notes_on_the_results": {"notes": ["No conductivity was calculated, since the Boltzmann equation needs every phonon to be real.", "There are imaginary modes at 2 of the 4 wavevectors that were calculated. The lowest calculated mode is 34i cm⁻¹ at Γ. It has 57% of its kinetic energy on Sb, 32% on S and 11% on Tl. S moves furthest. So the crystal would distort at 0 K, unless zero-point motion prevents it. Heat can make such a structure stable, which harmonic phonons can't show."]}, "run_times": {"this_property": ["Our DFT code, r²SCAN+rVV10 single point, 50 runs: from 7 s (15 atoms, 200 k-points) to 2.0 min (30 atoms, 100 k-points) on 16 vCPUs, summing to 58 min.", "Our DFT code, r²SCAN DFPT permittivity and Born charges with their ground state (15 atoms, 100 k-points, further k-points of its own for the field's response): 2.1 min on 16 vCPUs (Intel Xeon).", "phonopy, phonon spectrum and thermal properties from given force constants (15 atoms): 7 s on 4 vCPUs (Intel Xeon).", "phonopy, phonon density of states from given force constants (15 atoms): 3 s on 4 vCPUs (Intel Xeon).", "Together these used 16 vCPU-hours."]}}